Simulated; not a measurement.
{"molecule": "W(CO)3(N2)", "what": "The cross section and rate for the ionisation of tricarbonyl(dinitrogen)tungsten by electrons, with its polarisability, in the gas", "formula": "C3N2O3W", "ligands": {"CO": "carbonyl", "N2": "dinitrogen"}, "about": "Each species is calculated as one molecule in vacuum, in its lowest form found. Molecules are chosen to fill series, and some have never been made.", "series": ["The ions of M(CO)3(N2), in the gas", "The ions of W(CO)3L (L neutral), in the gas", "The ions of W(CO)ₙ(N2), in the gas"], "method": {"structure": "The lowest form found of the neutral, a singlet, from starts that the learned potential OrbMol-v2 proposed. It was relaxed in ωB97X-D3(BJ), in PySCF.", "cross_section": "The binary-encounter-Bethe (BEB) model of Kim and Rudd (Phys. Rev. A 50, 3954), a formula with no fitted constant, on the binding and kinetic energies of Hartree–Fock orbitals from PySCF 2.15.1. Those are in def2-TZVP. The level with the largest share (99%) of the orbital that ωB97X-D3(BJ)'s ion lacks is moved to ωB97M-V's vertical ionisation energy, as is any that lies above that, and the others keep Hartree–Fock's energies, which are often too deep. The rates depend strongly on those levels, so they're rougher than the peak. It's the total over all the ions that a collision gives, but leaves out excitation followed by autoionisation. Orbitals of like energies are listed together. Atoms beyond Ne have that basis uncontracted, and SBKJC core potentials, after Huo and Kim (Chem. Phys. Lett. 319, 576). Ionisation from those cores is left out.", "on_G₀W₀'s_levels": "The same sum, on ωB97X-D3(BJ)'s orbitals in that basis, with their binding energies from PySCF's G₀W₀ (density-fitted, by analytic continuation), and with no level moved. Each estimates a band of the photoelectron spectrum, without spin–orbit coupling, though beyond about 20 eV a real band often breaks up into satellites. Levels that DFT puts deeper than 40 eV only keep DFT's energies, and are marked so. A level's make-up is Löwdin's, in the free atoms' orbitals.", "dipole_and_polarisability": "ωB97M-V without its VV10 term, in PySCF, with all electrons in x2c-TZVPPall and diffuse functions. The polarisability is the electronic part alone, from the dipole in small static fields."}, "checks_against_measurements": ["On 1 measured peak cross section of a transition metal's compound, BEB on Hartree–Fock's levels is off by 0.30 Å² (2.0%), but that is too few to judge. BEB on G₀W₀'s levels is off by 9.7%.", "The rates, and the cross sections away from the peak, aren't checked.", "On 23 measured first photoelectron bands of transition metals' compounds (mostly closed shells), G₀W₀ is off by a mean of 0.25 eV (2.6%) and at most 0.7 eV, which passes the limit of 5% that was set beforehand. Their deeper levels aren't checked.", "On 16 measured polarisabilities (of hydrides, halides, three metallocenes and OsO4), ωB97M-V is off by a mean of 0.31 Å³ (3.6%), which passes the limit of 6% that was set beforehand, as do its trends. It had no case like this one, so this counts as unchecked."], "vertical_ionisation_energy_eV": {"ωB97M-V": 7.75, "PBE0-D3(BJ)": 8.11, "r²SCAN-D4": 8.2, "B2GP-PLYP-D3(BJ)": 8.15, "CCSD(T)": 8.0}, "Hartree–Fock_orbitals_[binding_eV,kinetic_eV,electrons]": [[8.1, 41.0, 2, "moved to the ionisation energy"], [8.3, 41.4, 4], [16.0, 54.2, 6], [16.6, 50.6, 6], [16.9, 49.6, 4], [17.6, 51.3, 2], [18.4, 44.0, 4], [19.3, 56.4, 2], [20.9, 67.7, 4], [21.5, 63.1, 2], [23.9, 58.5, 2], [39.8, 76.8, 6], [41.5, 69.4, 2], [52.7, 48.6, 6], [92.5, 36.2, 2], [308.8, 436.2, 6], [428.3, 602.1, 4], [560.8, 794.4, 6]], "BEB_cross_section_Å²": {"8 eV": 0.0492, "10 eV": 1.05, "12 eV": 2.12, "15 eV": 3.43, "20 eV": 5.94, "30 eV": 10.8, "50 eV": 15.1, "70 eV": 16.4, "100 eV": 16.4, "200 eV": 13.7, "500 eV": 8.36, "1000 eV": 5.16}, "its_peak": {"eV": 84, "Å²": 16.5}, "BEB_rate_coefficient_for_Maxwellian_electrons_m³_per_s": {"kT = 2 eV": {"value": 1.1e-15, "with_the_methods'_highest_and_lowest_ionisation_energies": [9.4e-16, 1.1e-15]}, "kT = 3 eV": {"value": 5.7e-15, "with_the_methods'_highest_and_lowest_ionisation_energies": [5.2e-15, 5.7e-15]}, "kT = 5 eV": {"value": 2.7e-14, "with_the_methods'_highest_and_lowest_ionisation_energies": [2.5e-14, 2.7e-14]}, "kT = 10 eV": {"value": 1.2e-13, "with_the_methods'_highest_and_lowest_ionisation_energies": [1.1e-13, 1.2e-13]}}, "on_G₀W₀'s_levels": {"G₀W₀_levels_[binding_eV,kinetic_eV,electrons,make-up]": [[7.8, 44.3, 4, "64% W 5d, 22% O 2p"], [8.0, 44.7, 2, "62% W 5d, 23% O 2p"], [14.1, 55.5, 4, "50% O 2p, 20% C 2p"], [14.5, 53.3, 6, "54% O 2p, 27% C 2p"], [15.0, 51.1, 6, "53% O 2p, 31% C 2p"], [15.3, 51.3, 2, "52% O 2p, 32% C 2p"], [16.4, 57.0, 2, "52% N 2p, 27% N 2s"], [17.0, 46.1, 4, "93% N 2p"], [17.9, 67.2, 4, "46% O 2p, 22% C 2s"], [18.3, 61.8, 2, "33% O 2p, 26% C 2s"], [20.4, 58.2, 2, "42% N 2s, 40% N 2p"], [33.5, 78.0, 6, "58% O 2s"], [35.1, 70.6, 2, "68% N 2s, 28% N 2p"], [47.7, 49.0, 6, "97% W 5p", "DFT's"], [83.2, 36.9, 2, "94% W 5s", "DFT's"], [282.3, 435.4, 6, "99% C 1s", "DFT's"], [396.1, 601.2, 4, "100% N 1s", "DFT's"], [524.2, 793.7, 6, "100% O 1s", "DFT's"]], "BEB_cross_section_Å²": {"8 eV": 0.0707, "10 eV": 1.21, "12 eV": 2.29, "15 eV": 3.72, "20 eV": 7.37, "30 eV": 12.9, "50 eV": 17.7, "70 eV": 19.0, "100 eV": 18.9, "200 eV": 15.6, "500 eV": 9.48, "1000 eV": 5.83}, "its_peak": {"eV": 81, "Å²": 19.1}, "BEB_rate_coefficient_for_Maxwellian_electrons_m³_per_s": {"kT = 2 eV": 1.2e-15, "kT = 3 eV": 6.6e-15, "kT = 5 eV": 3.2e-14, "kT = 10 eV": 1.4e-13}, "agreement": "Its first level, at 7.77 eV, is 1% below ωB97M-V's vertical ionisation energy without its spin–orbit shift. Its peak is 16% above that on Hartree–Fock's levels, and its rate at kT = 3 eV is 15% above theirs."}, "in_ωB97M-V": {"dipole_moment_D": 5.73, "mean_polarisability_Å³": 17.1}, "atoms_in_ωB97X-D3(BJ)_Å": "W 0.000 0.000 0.000; C 0.502 1.493 -1.099; O 0.819 2.377 -1.771; C 1.842 0.045 0.744; O 2.924 0.080 1.124; C 0.688 -1.114 -1.406; O 1.113 -1.765 -2.259; N -2.010 -0.057 -0.737; N -3.034 -0.083 -1.136", "run_times": ["ωB97X-D3(BJ) relaxations of a neutral species, with its vibrations, and its single points in four functionals and with spin–orbit coupling, and its ions at that structure, its Hartree–Fock orbitals and its dipole in small fields, in PySCF (9 atoms): 1,558 s on 8 vCPUs (AMD EPYC).", "ωB97X-D3(BJ) single points of a neutral and its cation, with the neutral's Hartree–Fock orbitals and G0W0 levels, in PySCF (9 atoms): 96 s on 8 vCPUs (AMD EPYC)."]}